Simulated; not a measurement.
{"formula": "SrCa3Ru2O8", "space_group": "Iba2", "property": "magnetic moments under pressure", "method": {"name": "r²SCAN, from cells of slightly less and more volume with the shape and atoms relaxed, at 0 K", "program": "dft", "known_error": "In our tests of r²SCAN on three strongly magnetic metals, the net moment's fall with pressure was within 12% of the measured one in two of them, but three times too small in YFe₂, and in 29 crystals whose d ln m/d ln V was 1 or more, another meta-GGA found no magnetic order in half, and typically differed by a factor of two in the rest."}, "notes": ["The remaining notes are on the crystal's structure and ground state.", "Without a U, r²SCAN can turn an insulating oxide or halide with moments into a metal.", "r²SCAN can give a metal moments that are too large, or that the real one lacks, and can choose the wrong order."], "caution": "Some of these results are doubtful; see the notes after them.", "structure": {"cell": {"a": 5.328, "b": 5.328, "c": 25.18}, "sites": [["Sr", "4a", 0, 0, 0], ["Ca", "4a", 0, 0, 0.1526], ["Ca", "4b", 0, 0.5, 0.2487], ["Ca", "4b", 0, 0.5, 0.3999], ["Ru", "4a", 0, 0, 0.3238], ["Ru", "4b", 0, 0.5, 0.0781], ["O", "4a", 0, 0, 0.2423], ["O", "4a", 0, 0, 0.4047], ["O", "4b", 0, 0.5, 0.1594], ["O", "4b", 0, 0.5, 0.4936], ["O", "8c", 0.1852, 0.3148, 0.3242], ["O", "8c", 0.1937, 0.1937, 0.5795]], "relaxed_in": "r²SCAN", "starting_structure": "a calculated one from the Materials Project"}, "values": {"log_moment_slope_with_log_volume": 0.05, "hydrostatic_bulk_modulus_GPa": 154}, "ground_state": {"method": "r²SCAN", "program": "dft", "energy_above_hull_meV_per_atom": 37, "magnetic_order": "ferromagnetic", "kind_of_order_is_decided_in_this_method": false}, "notes_on_the_results": {"notes": ["With 2% less and more volume (steps of 0.02 in ln V), and the shape and atoms relaxed, in the same magnetic order, the pressure changes by +3.21 and −2.94 GPa, which is a bulk modulus of 154 GPa. Each 1% of volume changes a by 0.37%, b by 0.36% and c by 0.27%.", "The integral of the spin density's size, which is 0.30 μB per atom, changes by −0.10% when squeezed and by +0.11% when stretched, so d ln m/d ln V is 0.05. The net moment doesn't change.", "Its elastic constants didn't settle whether the structure is mechanically stable, and these results are for it with its symmetry kept.", "The remaining notes are on the crystal's structure and ground state.", "The magnetic order is undecided, since the lowest states are too close to rank with confidence.", "The ground state leaves out spin–orbit coupling, which is strong on Ru, and can change or remove the moments, and with them the order and any gap."]}, "run_times": {"this_property": ["r²SCAN relaxation in a fixed cell, 6 runs (28 atoms, 240 k-points, spin-polarised): from 2.1 min (3 steps) to 6.0 min (5 steps) on 16 vCPUs (AMD EPYC), summing to 18 min."]}}